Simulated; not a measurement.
{"formula": "Fe7GaAl4", "space_group": "P-3m1", "property": "electric field gradients and quadrupole couplings", "method": {"name": "r²SCAN", "program": "dft", "known_error": "In our tests on 74 crystals, none a known magnet or with a U, 83 quadrupole couplings lay typically 10% from the measured ones, but small ones can be far off, and in four salts with nearly degenerate d orbitals Fe's Mössbauer splittings were mostly 1.6 to 3 times too large."}, "notes": ["The gradients are for atoms at rest. Vzz is the tensor's principal value of largest size. A coupling is the size of eQVzz/h, for the isotope's tabulated quadrupole moment Q (Stone, IAEA, INDC(NDS)-0833, 2021). A site's number counts its element's sites in the structure's order.", "The gradients are those of the magnetic state, whose order, uneven filling of the orbitals or slight distortion can give a site a gradient or an asymmetry that the structure's symmetry forbids. Where it makes a site's atoms differ, the largest is given. An NQR line leaves out the hyperfine field of that order, which would split it.", "The remaining notes are on the crystal's structure and ground state.", "r²SCAN puts the magnetic metals Cr, Fe and Co too low in energy beside many of their compounds, so one that has been made can seem unstable, most of all where that element is among its competing phases.", "r²SCAN can give a metal moments that are too large, or that the real one lacks, and can choose the wrong order."], "caution": "Some of these results are doubtful; see the notes after them.", "structure": {"cell": {"a": 4.132, "c": 10.187}, "sites": [["Fe", "1a", 0, 0, 0], ["Fe", "2c", 0, 0, 0.2372], ["Fe", "2d", "1/3", "2/3", 0.1833], ["Fe", "2d", "1/3", "2/3", 0.4254], ["Ga", "1b", 0, 0, 0.5], ["Al", "2d", "1/3", "2/3", 0.6696], ["Al", "2d", "1/3", "2/3", 0.9244]], "relaxed_in": "r²SCAN", "starting_structure": "a calculated one from the Alexandria database"}, "values": {"sites": {"Fe1": {"Vzz_1e21_V_per_m2": -2.71, "asymmetry": 0.0}, "Fe2": {"Vzz_1e21_V_per_m2": 2.81, "asymmetry": 0.0}, "Fe3": {"Vzz_1e21_V_per_m2": 1.07, "asymmetry": 0.0}, "Fe4": {"Vzz_1e21_V_per_m2": -2.82, "asymmetry": 0.0}, "Ga": {"Vzz_1e21_V_per_m2": 5.13, "asymmetry": 0.0, "isotope": "69Ga", "quadrupole_coupling_size_MHz": 21.2, "highest_NQR_line_MHz": 10.6}, "Al1": {"Vzz_1e21_V_per_m2": 0.25, "asymmetry": 0.0, "Vzz_axis": "along c (along its bonds to Al and Fe)", "isotope": "27Al", "quadrupole_coupling_size_MHz": 0.871, "highest_NQR_line_MHz": 0.261}, "Al2": {"Vzz_1e21_V_per_m2": 0.86, "asymmetry": 0.0, "Vzz_axis": "along c (along its bonds to Al and Fe)", "isotope": "27Al", "quadrupole_coupling_size_MHz": 3.04, "highest_NQR_line_MHz": 0.913}}}, "ground_state": {"method": "r²SCAN", "program": "dft", "energy_above_hull_meV_per_atom": 46, "magnetic_order": "ferromagnetic"}, "notes_on_the_results": {"notes": ["By Löwdin's projections, Al1's p orbital along the axis of Vzz holds 0.82 electrons, and the two across it 0.90 each on average; Al2's p orbital along the axis of Vzz holds 0.83 electrons, and the two across it 0.90 each on average. These counts move charge from anions to cations, so they compare only between sites with like neighbours, and to about 0.03 electron. In our tests an imbalance of under 0.2 electron followed the gradient poorly.", "At Fe1, Fe2, Fe3, Fe4 and Ga, a coarser mesh of k-points may change the gradient by up to a quarter, or by 0.04 × 10²¹ V/m² where it is small."]}, "run_times": {"this_property": ["r²SCAN single point with electric field gradients, 2 runs (12 atoms, spin-polarised): 26 s (576 k-points) and 45 s (1,701 k-points) on 16 vCPUs.", "r²SCAN single point (12 atoms, 576 k-points, spin-polarised): 22 s on 16 vCPUs (AMD EPYC).", "Together these used 25 vCPU-minutes."]}}